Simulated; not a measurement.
{"film": "Mo5Si3", "face": "Mo₅Si₃(110)", "precursor": "Mo(C6H6)2", "co_reactants": ["SiCl4", "H2"], "abbreviations": {"C6H6": "benzene, C6H6"}, "about": "A calculated cycle of thermal atomic layer deposition (ALD), in growth on one face of the film itself, so it says nothing of nucleation on another material. Its values are calculated, and use a measurement only where they say so. The precursor and the process may never have been tried, and volatility wasn't calculated. * marks an adsorbed species, (g) a gas and (s) a solid. Formulas show which atoms are joined, and no multiple bonds.", "caveat": "In rev-vdW-DF2's tests of this slab with Cl, CO and an adatom, a finer k-mesh than the energies' moved an energy of adsorption by up to 0.01 eV (0.7%), a wider cell (where the site was the same) by 0.010 eV (0.5%), and more held layers by 0.11 eV (5.8%), where the percentages are of those energies' mean size.", "series": ["Thermal ALD on Mo₅Si₃(110) with SiCl4 and then H2, in which the metal's precursor changes", "Thermal ALD on Mo₅Si₃(110) from Mo(C6H6)2, in which the co-reactant changes", "Thermal ALD from Mo(C6H6)2 and SiCl4 and then H2, in which the film or its face changes"], "conditions": "Mo(C6H6)2 at 10 Pa for 2 s, then SiCl4 at 100 Pa for 10 s, then H2 at 100 Pa for 10 s, each followed by 5 s in vacuum.", "method": {"slab": "The slab was cut from the crystal at rev-vdW-DF2's lattice (a = 9.661, c = 4.905 Å), and is 6.8 Å thick, with its lowest 39% of atoms held and Si outermost. In rev-vdW-DF2 it had the lowest surface energy of 18 endings of 3 low-index faces that aren't polar, each in its smallest cell, at chemical potentials midway between those of the film's equilibria with its two neighbouring solids.", "dft": "Plane-wave PAW DFT in our DFT code. Each adsorbed fragment and each step was calculated alone on a slab about 11 to 14 Å wide. Learned potentials proposed poses and paths, and rev-vdW-DF2 gave the structures and the adsorbates' harmonic vibrations. r²SCAN+rVV10, optB88-vdW and RPBE are single points on those. optB88-vdW is close kin to rev-vdW-DF2, so their agreement shows little. RPBE has no dispersion, and can leave a molecule unbound on those structures, which acts as a false barrier to its landing, so its kinetics means little for bulky precursors.", "network": "The steps were listed by rule: the loss of each ligand, the scissions of small fragments, chosen transfers of H and of ligands, and the ways to volatile products. A step outside that list may be faster. A metal complex or silane that any of our cycles doses is taken only in the pose in which it lands, even where a step makes it on the face. Some have a form that is lower by 0.2 to about 2 eV, so such a step can be far too slow. A larger ligand breaks down only by the one or two routes that a rough search with the learned potential PET-MAD found easiest, and takes H in one order. That choice matters: for one Ru precursor, adding other cycles' carbon fragments cut the growth 7 to 600 times, and the precursor's own deposition thousands of times.", "rates": "Harmonic transition-state theory, on the adsorbates' own modes less a saddle's lowest, with those under 50 cm⁻¹ raised to that, and ideal gases with their full entropy. There's no tunnelling, and equivalent paths count once. Diffusion and a molecule's landing in its adsorbed state are assumed to have no barrier. An atom joins or leaves a solid, with no barrier, as a bare adatom. On a flat face a lone one usually lies well above the solid, so the last ligand may leave more easily at a real step or island. A metal atom can also do so with one of the face's O, as at a kink, and in a further run with one halogen. Either can give etching, which may or may not be real. Where DFT's layers of a compound film's own elements, or of Al or Zn, gather into islands, atoms also pass straight between those and the solids, which can speed etching as well as growth, though a step's values are a lone adatom's. Other atoms first have to leave theirs.", "simulation": "Our own mean-field rate equations, with 15 sites a nm² and nothing fitted to measurements, ran from the clean face for up to 100 cycles. Residues can go on building up for thousands, so even a growth that isn't marked as still changing may later fall, or stop. By-products never return, one with a metal, Si or B but no C or H leaves no faster than its vapour pressure in that functional allows (where it isn't also a reactant, and the calculated solids and 100 Pa of O2 can make it up; RPBE's is often many powers of ten above the others', and can give false etching), and the face keeps its structure. In a cycle, residues stay on top and block the face, and a solid that their chemical potentials favour is only noted. The precursor was also run by itself, on the steps that all its cycles on this face share, and once more with its metal's carbides, nitrides, oxides and phosphides free to grow and one atomic layer of the film within reach. Any carbon of its own can also become graphite, with no barrier, in a third such run, and in no other. In those three its own O, and its N except on a nitride, are crowded as its other fragments are. No other solid has a surface of its own, so the model can miss the growth of an oxide that ends a real window. The cycles ended sooner only where they repeated exactly, or were very slow to integrate. Any others are marked as still changing if their deposit varied by over 5% plus 0.005 atoms a nm² in the last 30, unless they swing. A swing's mean can depend on the time steps. The metal and each calculated compound of the film's two elements can grow, with no barrier to nucleation or to mixing, though a bare metal atom reaches a compound only through its pure solid, and one atomic layer of the earlier film can react in each cycle, or in the whole of a reactant's run by itself. Many windows rest on that depth. Si or B that nothing takes up stays adsorbed, so its dose limits itself by assumption. Bare foreign adatoms that are under 1e-20 a site name no solid, unless the face also holds islands of them, or bare carbon chains.", "crowding": "A fragment's binding weakens as in DFT's layers of it, or of one with the same two or more atoms other than H, and steeply beyond the densest, which a small cell can make too sharp for a large ligand. Any other, and NH3, is raised by the layer's spreading pressure times its van der Waals footprint, and if it's volatile by at most its binding. Any attraction in DFT's layers is left out, unless single atoms gather into islands. A gas with a calculated vapour pressure counts as volatile above 1e-4 Pa, a sharp switch that can itself start or stop the growth. Only this cycle's own layers lend their curves, so another cycle on this face may crowd the same fragment differently. A molecule that may lie on top of the layer takes almost no room, so one that evaporates slowly can pile up past a layer. A metal complex's saddle is raised as its reactants are, and any other by the mean of its two sides. There are no hydrogen bonds between unlike species, so NH3 and H2O are hindered too much. In 5678 of our rev-vdW-DF2 calculations of a fragment or a saddle in a layer of another, made after this rule was chosen, the mean rise was 0.52 eV, and 0.80 eV by this rule, whose mean error was 0.50 eV (77% of the rises' mean size). 40% of those layers were of O, CO, Cl or F, and 75% on pure metals. A full layer can jam, since a step's products need their whole size in it, which can give a false lack of growth. Growth can be very sensitive to those sizes: making one residue 7% smaller cut one cycle's a hundredfold, and giving fragments that differ only in H their own sizes, in place of one, moved some onsets by over 200 K, in several functionals alike. The model also assumes that H crowds only H, that bare metal atoms crowd only each other, that a co-reactant's own O, N, halogen, Si, B, Al or Zn species crowd only each other (but for O beside a halide or oxide precursor), and that all the rest crowd each other. In DFT's layers those groups do crowd each other. The assumption stands in for a real layer's defects and for reactions on top of it, so the groups' amounts can add up to more than a real face holds. One further run has a single group. Where a layer was calculated in two cells, and its lone fragment binds more strongly in the wider one than in the narrower, that gain is left out, as is any smaller repulsion."}, "checks_against_measurements": ["This model missed our pass mark against published processes (70% of each outcome right, and temperatures within 50 K, better than guessing their median and 75% in order). So did an earlier version, whose cases guided its changes. It ran at its own doses, on flat faces, and is fitted to no case, but wasn't built blind to any. Growth counted, self-limited or not, at any temperature that the paper tried, unless one foreign solid stayed favoured. The figures are rev-vdW-DF2's. Its new cases are too few for a pass. Of 6 processes that grew the metal, it grew it in 3, but all of those are just old cases with one more dose. In 6 that grew an oxide or a nitride, it grew no metal, but nothing else either. For 7 precursors, its temperatures of decomposition were a mean 219 K from the published ones (42% of the absolute temperature; +162 K with its sign), or 120 K (23%; +40 K) if their carbon can become graphite, against 85 K for guessing their median. Many of the published ones are only upper bounds, and one is disputed. On the old cases, which are no test of the changes, it grew the metal in 19 of the 24 that did (RPBE in 4, and rev-vdW-DF2 in 2 if every adsorbate crowds every other), and wrongly in 3 of the 11 that didn't. It was off by 78 K (16%; +58 K) in 18 lowest reported temperatures of growth, against 47 K for guessing, and by 267 K (50%; +255 K) in 8 of decomposition, or 126 K (24%; +37 K) with graphite, against 86 K. Temperatures outside 50 to 650 °C count as those ends, and without graphite 9 of the 15 precursors didn't decompose below 650 °C. Most of the processes that grew the metal burn the ligands of Ru, Rh or Ir, and none confirms the model's growth from a chloride, or of a silicide or an aluminide.", "The model also missed our pass mark on published processes for Co, Cu, Ni, Pt, W and four nitrides, with no silicide or aluminide among them. They were listed beforehand, but the model was then changed after runs on closely related cycles, and a few weren't calculated. In rev-vdW-DF2 it grew the metal in 13 of 15 that did (7 if every adsorbate crowds every other, and 4 in RPBE), though two of those were only a Cu precursor's own decomposition. The count stayed at 13 until more of nitrogen's steps were added, which made it 14, but that came after these results had been seen, so the gain is no test. It grew the metal in just 2 of 12 more that had been set aside as poorer tests. It grew a conducting nitride in 2 of 10 that did, and only from 450 °C. Of 28 that gave an oxide, another nitride or nothing, it wrongly grew the conductor in 11 (4 with that crowding), and nothing in 14. With O₂ or O₃ as the only co-reactant, all 12 processes of Co, Cu, Ni and W really gave oxides, but it gave the metal in 7. It was off by a mean 122 K (23% of the absolute temperature; +89 K with its sign) in 11 lowest reported temperatures of growth, most of all on the nitrides, against 79 K for guessing their median. In 11 temperatures of decomposition, many only bounds and none on Cu or Ni, it was off by 264 K (51%; +264 K), or 135 K (26%; +84 K) with graphite, against 66 K. Those figures count as 650 °C the 2 that didn't grow below that, and the 7 that didn't decompose (1 with graphite).", "Against the tabulated enthalpies of 26 whole reactions of 12 precursors (halides, carbonyls and RuO₄), for each molecule of precursor, the mean absolute error was 1.57 eV (47% of the mean size) in rev-vdW-DF2, 1.59 (47%) in r²SCAN+rVV10, 1.94 (57%) in optB88-vdW and 1.76 (52%) in RPBE. Every one was too far uphill in every method, so the methods' spread doesn't show this error. VASP repeated three of them in all but RPBE, and was a further 0.05 to 0.36 eV uphill (2% to 13% of the error). In rev-vdW-DF2, 93 differences between them of over 0.3 eV (5.1 on average) were 15% off, and 95% had the right sign. So rev-vdW-DF2 missed our pass mark (0.5 eV and 15%). For 3 that burn two precursors' ligands, the mean absolute error was 5.53 eV (8.9% of the mean size) in rev-vdW-DF2, 4.46 (7.1%) in r²SCAN+rVV10, 5.67 (9.1%) in optB88-vdW and 4.88 (7.8%) in RPBE. So rev-vdW-DF2 missed our pass mark (the same).", "Against 15 barriers of small molecules on Ru, Rh, Ir and NiAl, derived from measurements (three are those of functionals that match molecular beams, one of them RPBE), the mean absolute error was 0.41 eV (46% of the mean size) in rev-vdW-DF2, 0.50 (55%) in r²SCAN+rVV10, 0.35 (39%) in optB88-vdW and 0.16 (18%) in RPBE. On average rev-vdW-DF2 put the 7 from the gas 0.56 eV (77%) too low, the 5 splittings on the surface 0.29 eV (31%) too low and the 3 recombinations 0.28 eV (22%) too high. In rev-vdW-DF2, 29 differences between them of over 0.2 eV (0.87 on average) were 58% off, and 86% had the right sign. So rev-vdW-DF2 missed our pass mark (0.2 eV and 25%, with differences under 50% off and 85% right in sign). RPBE met it. Trends between faces are barely tested. No measured case had a halogen, a precursor or a large ligand, or was on Mo or a silicide.", "Against 9 binding energies of H, O and small molecules on Ru, Rh and Ir, derived from measurements, the mean absolute error was 0.33 eV (29% of the mean size) in rev-vdW-DF2, 0.49 (43%) in r²SCAN+rVV10, 0.33 (29%) in optB88-vdW and 0.29 (25%) in RPBE. In rev-vdW-DF2, all of them were too strong. RPBE's error is mostly that of NH₃ and two alkanes, which it binds too weakly or not at all. In rev-vdW-DF2, 7 differences between them of over 0.2 eV (0.61 on average) were 25% off, and 100% had the right sign. So rev-vdW-DF2 missed our pass mark (0.2 eV and 25%, with differences under 50% off and 85% right in sign). Trends between faces are barely tested. No measured case had a halogen, a precursor or a large ligand, or was on Mo or a compound."], "this_network": {"fragments": 62, "steps": {"with a saddle": 73, "with no saddle on their lowest proposed path": 1, "with an estimated top": 3, "dropped, since a fragment of theirs falls apart by itself": 1}, "layers": 13}, "how_steps_are_given": "Each functional's list is the reaction energy and the barrier (electronic, in eV), and log10 of the rate constant per second at 200, 300 and 400 °C. All are for the bare face, and count from reactants that lie apart, so crowding changes them. A rate is the constant times each reactant's coverage, and a landing's is for one site at its dose's pressure. The bonds and the prefactor are rev-vdW-DF2's, and the prefactor goes with the electronic barrier at 300 °C. The lists of fastest steps rank only scissions, chosen transfers and desorption, and not additions or most other reverse steps, which may be faster.", "cycle": {"simulation": "rev-vdW-DF2's at 450 °C", "outcome": "self-limited growth, off the film's composition, with solid C favoured", "its last cycle's balance for each Mo atom, to two figures, without traces but with side reactions, which an endless supply of gas can make huge": "Mo(C6H6)2(g) + 1.9 SiCl4(g) + 3.8 H2(g) → 0.03 Mo5Si3(s) + 0.85 MoSi2(s) + 2 C6H6(g) + 0.11 SiCl2(g) + 0.09 C2H4(g) + 7.4 HCl(g)", "route": "One closed route along that cycle's net flows, for one unit of MoSi2. Others run beside it, so its net reaction needn't be the balance.", "net": {"reaction": "Mo(C6H6)2(g) + 2 SiCl4(g) + 4 H2(g) → MoSi2(s) + 2 C6H6(g) + 8 HCl(g)", "electronic energy, and free energy at 200, 300 and 400 °C with each gas at 1 bar, in eV": {"rev-vdW-DF2": [3.03, 0.72, 0.24, -0.24], "r²SCAN+rVV10": [3.35, 1.05, 0.56, 0.08], "optB88-vdW": [3.56, 1.26, 0.78, 0.3], "RPBE": [2.27, -0.03, -0.52, -1.0]}, "agreement": "The functionals disagree on the sign at 300 °C, where they differ by up to 1.30 eV, or 248% of its mean size.", "by_other_methods": {"about": "Enthalpy at 298 K, partly from measurement. The gases and the solid's free atoms are in each method, in Gaussians, with rev-vdW-DF2's vibrations. The atoms condense by their elements' measured enthalpies of sublimation (CRC Handbook, 2000), and a compound forms from its elements in rev-vdW-DF2. It has no spin–orbit coupling, whose lowering of a heavy atom would put deposition further downhill. No rate or simulation uses it. Against the tabulated enthalpies of 12 reductions of gaseous halides and oxides by H₂, the mean absolute error was 0.46 eV (20% of the mean size) in ωB97M-V, 0.55 (23%) in ωB97M(2) and 0.35 (15%) in CCSD(T). So ωB97M-V missed our pass mark (0.5 eV and 15%). On the 26 reactions by which the slabs' methods were checked, the mean absolute error was 0.72 eV (21% of the mean size) in ωB97M-V, 0.85 (25%) in ωB97M(2) and 0.32 (9.4%) in CCSD(T). On the 3 that burn ligands, the mean absolute error was 1.68 eV (2.7% of the mean size) in ωB97M-V, 1.68 (2.7%) in ωB97M(2) and 0.32 (2.1%) in CCSD(T) (on the 1 that gave a value). No scored case had Rh or Ir.", "enthalpy_at_25_°C_eV": {"CCSD(T)": 2.65, "ωB97M-V": 2.54, "ωB97M(2)": 3.2}}}, "doses": [{"dose": "Mo(C6H6)2", "sum": "Mo(C6H6)2(g) → Mo(cyclo[CCHCHCHCHCH])* + cyclo[CCCHCHCHCH]* + 3/2 H2(g)", "steps": [{"step": "Mo(C6H6)2(g) → Mo(C6H6)2*", "rev-vdW-DF2": [-1.07, 0.0, 3.7, 3.7, 3.6], "r²SCAN+rVV10": [-1.21, 0.0, 3.7, 3.7, 3.6], "optB88-vdW": [-1.2, 0.0, 3.7, 3.7, 3.6], "RPBE": [-0.16, 0.0, 1.2, 1.1, 1.2]}, {"step": "Mo(C6H6)2* → Mo(cyclo[CCHCHCHCHCH])(C6H6)* + H*", "rev-vdW-DF2": [-1.98, 0.72, 6.5, 7.6, 8.3], "r²SCAN+rVV10": [-2.07, 0.8, 5.7, 6.8, 7.7], "optB88-vdW": [-1.93, 0.85, 5.1, 6.4, 7.3], "RPBE": [-1.09, 1.42, -0.9, 1.4, 3.1], "bonds_at_the_saddle": "C–H 1.62 Å", "log10_prefactor": 13.9}, {"step": "Mo(cyclo[CCHCHCHCHCH])(C6H6)* → Mo(C6H6)* + cyclo[CCHCHCHCHCH]*", "rev-vdW-DF2": [-0.61, 0.69, 5.5, 6.7, 7.6], "r²SCAN+rVV10": [-0.64, 0.78, 4.6, 6.0, 7.0], "optB88-vdW": [-0.58, 0.74, 4.9, 6.3, 7.2], "RPBE": [-0.71, 0.98, 2.4, 4.2, 5.4], "bonds_at_the_saddle": "Mo–C 2.70 Å", "log10_prefactor": 12.8}, {"step": "Mo(C6H6)* → Mo(cyclo[CCHCHCHCHCH])* + H*", "rev-vdW-DF2": [0.69, 1.62, -3.3, -0.5, 1.4], "r²SCAN+rVV10": [0.72, 1.72, -4.4, -1.4, 0.6], "optB88-vdW": [0.75, 1.73, -4.5, -1.5, 0.5], "RPBE": [0.97, 1.81, -5.3, -2.2, -0.1], "bonds_at_the_saddle": "C–H 1.54 Å", "log10_prefactor": 13.7}, {"step": "cyclo[CCHCHCHCHCH]* → cyclo[CCCHCHCHCH]* + H*", "rev-vdW-DF2": [-0.53, 0.77, 5.6, 6.8, 7.7], "r²SCAN+rVV10": [-0.67, 0.8, 5.3, 6.6, 7.5], "optB88-vdW": [-0.5, 0.88, 4.5, 5.9, 6.9], "RPBE": [-0.46, 1.06, 2.6, 4.3, 5.5], "bonds_at_the_saddle": "C–H 1.56 Å", "log10_prefactor": 13.6}, {"step": "2 H* → H2*", "times": "3/2", "note": "Its top is the highest of several saddles.", "rev-vdW-DF2": [1.01, 1.18, 2.1, 4.3, 6.0], "r²SCAN+rVV10": [1.17, 1.29, 0.9, 3.4, 5.2], "optB88-vdW": [0.96, 1.14, 2.5, 4.7, 6.3], "RPBE": [0.86, 1.11, 2.8, 5.0, 6.5], "bonds_at_the_saddle": "H–H 0.76 Å", "log10_prefactor": 14.8}, {"step": "H2* → H2(g)", "times": "3/2", "rev-vdW-DF2": [0.06, 0.06, 11.4, 11.4, 11.3], "r²SCAN+rVV10": [0.05, 0.05, 11.5, 11.4, 11.4], "optB88-vdW": [0.07, 0.07, 11.3, 11.2, 11.2], "RPBE": [-0.01, 0.0, 12.2, 12.0, 11.8], "log10_prefactor": 11.9}]}, {"dose": "SiCl4", "sum": "Mo(cyclo[CCHCHCHCHCH])* + 2 SiCl4(g) → MoSi2(s) + cyclo[CCCHCHCHCH]* + 1/2 H2(g) + 8 Cl*", "steps": [{"step": "Mo(cyclo[CCHCHCHCHCH])* → Mo* + cyclo[CCHCHCHCHCH]*", "note": "Its top is the highest of several saddles.", "rev-vdW-DF2": [1.47, 2.29, -10.8, -6.5, -3.4], "r²SCAN+rVV10": [1.55, 2.52, -13.2, -8.5, -5.2], "optB88-vdW": [1.28, 2.06, -8.3, -4.4, -1.7], "RPBE": [1.08, 2.11, -8.8, -4.8, -2.1], "bonds_at_the_saddle": "Mo–C 3.48 Å", "log10_prefactor": 13.7}, {"step": "SiCl4(g) → SiCl4*", "times": "2", "rev-vdW-DF2": [-0.4, 0.0, 4.8, 4.8, 4.7], "r²SCAN+rVV10": [-0.43, 0.0, 4.8, 4.8, 4.7], "optB88-vdW": [-0.51, 0.0, 4.8, 4.8, 4.7], "RPBE": [0.22, 0.22, -0.9, -0.2, 0.3]}, {"step": "cyclo[CCHCHCHCHCH]* → cyclo[CCCHCHCHCH]* + H*", "values": "as above"}, {"step": "SiCl4* → SiCl3* + Cl*", "times": "2", "rev-vdW-DF2": [-1.62, 0.53, 6.7, 7.7, 8.4], "r²SCAN+rVV10": [-1.55, 0.66, 5.3, 6.6, 7.4], "optB88-vdW": [-1.54, 0.58, 6.2, 7.2, 8.0], "RPBE": [-0.87, 0.86, 3.2, 4.8, 5.9], "bonds_at_the_saddle": "Si–Cl 2.23 Å", "log10_prefactor": 12.3}, {"step": "SiCl3* → SiCl2* + Cl*", "times": "2", "rev-vdW-DF2": [-0.82, 0.31, 9.6, 10.2, 10.6], "r²SCAN+rVV10": [-0.86, 0.33, 9.4, 10.0, 10.5], "optB88-vdW": [-0.83, 0.32, 9.5, 10.1, 10.5], "RPBE": [-0.8, 0.19, 10.9, 11.2, 11.5], "bonds_at_the_saddle": "Si–Cl 2.43 Å", "log10_prefactor": 12.9}, {"step": "SiCl2* → SiCl* + Cl*", "times": "2", "rev-vdW-DF2": [-0.33, 0.77, 4.4, 5.8, 6.8], "r²SCAN+rVV10": [-0.36, 0.87, 3.3, 4.9, 6.1], "optB88-vdW": [-0.3, 0.8, 4.1, 5.6, 6.6], "RPBE": [-0.22, 0.88, 3.2, 4.8, 6.0], "bonds_at_the_saddle": "Si–Cl 3.04 Å", "log10_prefactor": 12.6}, {"step": "SiCl* → Cl* + Si*", "times": "2", "rev-vdW-DF2": [-0.14, 0.93, 2.8, 4.6, 5.8], "r²SCAN+rVV10": [-0.13, 1.09, 1.2, 3.2, 4.6], "optB88-vdW": [-0.09, 0.94, 2.7, 4.5, 5.7], "RPBE": [0.01, 0.93, 2.9, 4.6, 5.8], "bonds_at_the_saddle": "Si–Cl 2.17 Å", "log10_prefactor": 12.8}, {"step": "2 H* → H2*", "times": "1/2", "values": "as above"}, {"step": "H2* → H2(g)", "times": "1/2", "values": "as above"}, {"step": "Mo* → Mo(s)", "reaction_energy_eV": {"rev-vdW-DF2": -1.62, "r²SCAN+rVV10": -1.6, "optB88-vdW": -1.6, "RPBE": -1.41}}, {"step": "1/2 Mo(s) + Si* → 1/2 MoSi2(s)", "times": "2", "reaction_energy_eV": {"rev-vdW-DF2": -0.9, "r²SCAN+rVV10": -0.98, "optB88-vdW": -0.83, "RPBE": -0.88}}]}, {"dose": "H2", "sum": "2 cyclo[CCCHCHCHCH]* + 6 H2(g) + 8 Cl* → 2 C6H6(g) + 8 HCl(g)", "steps": [{"step": "H2(g) → H2*", "times": "6", "rev-vdW-DF2": [-0.06, 0.0, 5.8, 5.7, 5.7], "r²SCAN+rVV10": [-0.05, 0.0, 5.8, 5.7, 5.7], "optB88-vdW": [-0.07, 0.0, 5.8, 5.7, 5.7], "RPBE": [0.01, 0.01, 5.8, 5.7, 5.7]}, {"step": "H2* → 2 H*", "times": "6", "note": "Its top is the highest of several saddles.", "rev-vdW-DF2": [-1.01, 0.17, 9.3, 9.6, 9.8], "r²SCAN+rVV10": [-1.17, 0.12, 9.8, 10.1, 10.2], "optB88-vdW": [-0.96, 0.18, 9.2, 9.5, 9.8], "RPBE": [-0.86, 0.25, 8.5, 8.9, 9.2], "bonds_at_the_saddle": "H–H 0.76 Å", "log10_prefactor": 11.1}, {"step": "cyclo[CCCHCHCHCH]* + H* → cyclo[CCHCHCHCHCH]*", "times": "2", "rev-vdW-DF2": [0.53, 1.3, -0.6, 1.8, 3.5], "r²SCAN+rVV10": [0.67, 1.48, -2.4, 0.3, 2.2], "optB88-vdW": [0.5, 1.38, -1.3, 1.2, 3.0], "RPBE": [0.46, 1.52, -2.9, -0.1, 1.9], "bonds_at_the_saddle": "C–H 1.56 Å", "log10_prefactor": 13.3}, {"step": "cyclo[CCHCHCHCHCH]* + H* → C6H6*", "times": "2", "rev-vdW-DF2": [0.29, 0.98, 2.6, 4.4, 5.7], "r²SCAN+rVV10": [0.28, 1.05, 1.9, 3.8, 5.1], "optB88-vdW": [0.43, 1.05, 1.9, 3.8, 5.1], "RPBE": [0.61, 1.09, 1.5, 3.4, 4.9], "bonds_at_the_saddle": "C–H 1.64 Å", "log10_prefactor": 13.0}, {"step": "C6H6* → C6H6(g)", "times": "2", "rev-vdW-DF2": [0.53, 0.53, 11.9, 12.8, 13.1], "r²SCAN+rVV10": [0.62, 0.62, 10.9, 12.0, 12.8], "optB88-vdW": [0.42, 0.42, 13.0, 13.1, 13.1], "RPBE": [-0.87, 0.0, 13.0, 13.1, 13.1], "log10_prefactor": 17.5}, {"step": "Cl* + H* → HCl*", "times": "8", "rev-vdW-DF2": [1.91, 1.99, -6.9, -3.3, -0.7], "r²SCAN+rVV10": [2.05, 2.12, -8.4, -4.5, -1.8], "optB88-vdW": [1.91, 2.0, -7.1, -3.5, -0.9], "RPBE": [1.59, 1.82, -5.1, -1.8, 0.5], "bonds_at_the_saddle": "Cl–H 1.41 Å", "log10_prefactor": 14.2}, {"step": "HCl* → HCl(g)", "times": "8", "rev-vdW-DF2": [0.24, 0.24, 11.7, 12.0, 12.2], "r²SCAN+rVV10": [0.24, 0.24, 11.7, 12.0, 12.2], "optB88-vdW": [0.28, 0.28, 11.3, 11.7, 11.9], "RPBE": [-0.02, 0.0, 13.0, 13.1, 13.1], "log10_prefactor": 14.1}]}]}, "competing_reactions": {"fastest_steps_of_each_reactant_and_ligand": {"Mo(C6H6)2*": [{"step": "Mo(C6H6)2* → Mo(C6H6)2(g)", "rev-vdW-DF2": [1.07, 1.07, 5.8, 7.6, 8.8], "r²SCAN+rVV10": [1.21, 1.21, 4.3, 6.3, 7.7], "optB88-vdW": [1.2, 1.2, 4.4, 6.4, 7.8], "RPBE": [0.16, 0.16, 13.0, 13.1, 13.1], "log10_prefactor": 17.0}, {"step": "Mo(C6H6)2* → Mo(cyclo[CCHCHCHCHCH])(C6H6)* + H*", "values": "as above"}, {"step": "Mo(C6H6)2* → Mo(C6H6)* + C6H6*", "note": "Its top isn't a converged saddle, but is held where a learned potential's was.", "rev-vdW-DF2": [-2.3, -9.4, -5.4, -2.6], "r²SCAN+rVV10": [-2.44, 2.39, -10.9, -6.6, -3.6], "optB88-vdW": [-2.07, 2.28, -9.7, -5.6, -2.8], "RPBE": [-1.19, 2.82, -15.5, -10.4, -6.9], "log10_prefactor": 14.4}], "SiCl4*": [{"step": "SiCl4* → SiCl4(g)", "rev-vdW-DF2": [0.4, 0.4, 12.0, 12.6, 12.9], "r²SCAN+rVV10": [0.43, 0.43, 11.8, 12.3, 12.7], "optB88-vdW": [0.51, 0.51, 10.8, 11.6, 12.1], "RPBE": [-0.22, 0.0, 13.0, 13.1, 13.1], "log10_prefactor": 16.1}, {"step": "SiCl4* → SiCl3* + Cl*", "values": "as above"}], "H2*": [{"step": "H2* → H2(g)", "values": "as above"}, {"step": "H2* → 2 H*", "values": "as above"}], "C6H6*": [{"step": "C6H6* → C6H6(g)", "values": "as above"}, {"step": "C6H6* → cyclo[CCHCHCHCHCH]* + H*", "rev-vdW-DF2": [-0.29, 0.69, 7.8, 9.0, 9.8], "r²SCAN+rVV10": [-0.28, 0.77, 6.9, 8.2, 9.2], "optB88-vdW": [-0.43, 0.61, 8.6, 9.6, 10.4], "RPBE": [-0.61, 0.48, 10.0, 10.8, 11.4], "bonds_at_the_saddle": "C–H 1.64 Å", "log10_prefactor": 15.0}]}, "the_precursor_alone": {"about": "One dose and purge of the precursor on the clean face at 400 °C, in rev-vdW-DF2's simulation.", "gases_given_off_less_taken_up_per_nm2": {"H2(g)": 2.1, "Mo(C6H6)2(g)": -1.7}, "left_on_each_nm2": {"cyclo[CCCHCHCHCH]*": 1.7, "Mo(C6H6)*": 0.89, "Mo(cyclo[CCHCHCHCHCH])*": 0.82}, "one_of_its_routes": "Mo(C6H6)2(g) → Mo(C6H6)* + cyclo[CCCHCHCHCH]* + H2(g)", "steps": [{"step": "Mo(C6H6)2(g) → Mo(C6H6)2*", "values": "as above"}, {"step": "Mo(C6H6)2* → Mo(cyclo[CCHCHCHCHCH])(C6H6)* + H*", "values": "as above"}, {"step": "Mo(cyclo[CCHCHCHCHCH])(C6H6)* → Mo(C6H6)* + cyclo[CCHCHCHCHCH]*", "values": "as above"}, {"step": "cyclo[CCHCHCHCHCH]* → cyclo[CCCHCHCHCH]* + H*", "values": "as above"}, {"step": "2 H* → H2*", "values": "as above"}, {"step": "H2* → H2(g)", "values": "as above"}]}, "by_thermodynamics": {"about": "Each reactant's most favourable overall reaction by itself or with the film, whatever its rate, among the calculated solids and this network's gases, by rev-vdW-DF2's free energy at 300 °C.", "Mo(C6H6)2": {"reaction": "22/7 Mo5Si3(s) + Mo(C6H6)2(g) → 33/7 MoSi2(s) + 12 MoC(s) + 6 H2(g)", "electronic energy, and free energy at 200, 300 and 400 °C with each gas at 1 bar, in eV": {"rev-vdW-DF2": [-4.18, -7.85, -8.28, -8.75], "r²SCAN+rVV10": [-3.21, -6.88, -7.31, -7.78], "optB88-vdW": [-3.65, -7.32, -7.76, -8.23], "RPBE": [0.17, -3.5, -3.94, -4.4]}, "agreement": "The functionals agree on the sign at 300 °C, where they differ by up to 4.34 eV, or 64% of its mean size."}, "SiCl4": "none", "H2": "none"}, "decomposition_in_the_gas": {"method": "Single points in Gaussian bases in our DFT code, on PBE0-D3(BJ) structures, for the single steps that a search with the learned potential OrbMol-v2 found likeliest. Saddles have transition-state theory's rates, and bonds that break without one a ceiling, from rejoining at every collision. The rates are for 10 Pa of the vapour in 100 Pa of N2, and are forward ones alone, so less is lost where the products rejoin. Surfaces, chains and routes of several steps aren't counted, and can be far faster. Against 5 measured rates of silanes' and aluminium alkyls' eliminations at high pressure, the rates were off by a mean factor of 18.1 in ωB97M-V, 19.8 in PBE0-D3(BJ) and 86.0 in r²SCAN-D4. As free-energy barriers, in ωB97M-V, 8 differences between them of over 0.2 eV (0.68 on average) were 29% off, and 100% had the right sign. So ωB97M-V missed our pass mark (tenfold, with differences under 50% off and 85% right in sign). No transition metal's rate was checked, nor the slowing at low pressure. These rates aren't in the simulation.", "Mo(C6H6)2": {"fastest_at_400_°C": "Mo(C6H6)2 → Mo(C6H6) + C6H6", "doubts": ["Some of these results are doubtful; see the notes after them."], "log10 of a ceiling on the calculated channels' forward rate per second at 200, 300 and 400 °C": {"ωB97M-V": [-17.1, -10.8, -6.5], "PBE0-D3(BJ)": [-18.5, -12.0, -7.5], "r²SCAN-D4": [-19.0, -12.4, -7.8], "ωB97M(2)": [-22.4, -15.2, -10.2], "CCSD(T)": [-21.3, -14.3, -9.4]}, "notes_on_the_results": {"doubts": ["ωB97M-V's energy of Mo(C6H6)2 → Mo(C6H6) + C6H6 is 38 kJ/mol below CCSD(T)'s 370 (both electronic), so the main value is unsure."]}}, "SiCl4": {"fastest_at_400_°C": "SiCl4 → SiCl3 + Cl", "log10 of a ceiling on the calculated channels' forward rate per second at 200, 300 and 400 °C": {"ωB97M-V": [-33.7, -25.2, -19.3], "PBE0-D3(BJ)": [-31.8, -23.6, -18.0], "r²SCAN-D4": [-31.6, -23.5, -17.9], "ωB97M(2)": [-33.3, -24.9, -19.1], "CCSD(T)": [-32.7, -24.4, -18.6]}}, "H2": {"fastest_at_400_°C": "H2 → 2 H", "log10 of a ceiling on the calculated channels' forward rate per second at 200, 300 and 400 °C": {"ωB97M-V": [-39.8, -31.6, -25.8], "PBE0-D3(BJ)": [-38.0, -30.1, -24.5], "r²SCAN-D4": [-39.4, -31.3, -25.6], "ωB97M(2)": [-39.8, -31.6, -25.8], "CCSD(T)": [-40.2, -31.9, -26.1]}}}}, "simulated_growth": {"about": "Simulated every 25 °C. Growth is the metal's atoms a nm² in the last cycle, and counts from 0.15. It's unlimited, as in chemical vapour deposition, if it's over 30 or if a dose of the precursor by itself still deposits over a quarter as much after 200 to 1,900 s of it, on the shared steps, which lack any traps or routes that this cycle's add. That deposit may then still be changing, by tenfold or more. What one reactant deposits otherwise is named at about that share, and etching is a net loss of the metal. Such rates assume an endless supply of gas. Self-limited growth needn't be saturated, since the cycle may clear the residues that stop a reactant by itself. A window is where growth is self-limited, the metal's share of the deposit is within 9 at.% of the film's, the precursor doesn't go on depositing with its residues, and no foreign solid is named. One is named only if it's favoured at the end of every dose (in unlimited growth, of the precursor's), among the elements and the incomplete set of compounds, nearly all binary, that were calculated. The face also has to hold over one atom a nm² of each of its foreign elements, even if only in whole ligands, so a solid may be favoured within a window too. Of several, the one that gains most for each of its atoms is named, though another may be more stable. Where the cycles swing, and no solid passes that test in all of them, one that passes it in over half of them is named. All four functionals put every checked deposition from a halide, a carbonyl or RuO4 too far uphill, by about half of its enthalpy's mean size, so a lack of growth, or etching, may be false even where they agree.", "doubt": "The precursor's carbon has no sink in the model's main runs, so any that stays shuts the face, and limits the growth by assumption. A lack of deposition by the precursor alone, or a window's upper end, is therefore no sign that it's stable. In the other limit, if its carbon can also become graphite with no barrier, which may be too easy, the precursor alone first goes on depositing at 500 °C in rev-vdW-DF2. Only bare C atoms and chains become graphite, so any other fragments can jam the face, and delay that by over 100 K. ", "rev-vdW-DF2": {"outcomes": {"50 to 200 °C": "no growth of Mo5Si3", "225 °C": "no growth of Mo5Si3, with solid MoC favoured", "250 to 375 °C": "no growth of Mo5Si3", "400 to 425 °C": "no growth of Mo5Si3, with solid SiC favoured", "450 °C": "self-limited growth, off the film's composition, with solid C favoured", "475 °C": "self-limited growth, with solid C favoured", "500 °C": "self-limited growth, with solid MoC favoured", "525 °C": "self-limited growth", "550 to 650 °C": "self-limited growth, off the film's composition"}, "°C": [100, 150, 200, 250, 300, 350, 400], "Mo in a cycle": [0, 0, 0, 0, 0, 0, 0.015], "Si in a cycle": [0, 0, 0, 0, 0.0068, 0.038, 0.031], "Mo from the precursor alone, with no sink for its carbon": [0, 0, 0, 0, 0, 0, 0], "Mo from the precursor alone, if its residues can form solids, and its carbon graphite, with no barrier": [0, 0, 0, 0, 0, 0, 0], "C left in broken ligands by its first dose": [10, 10, 10, 10, 11, 12, 15], "at_400_°C_where_the_cycles_give_no_growth": {"left_on_each_nm2": {"Si*": 3.7, "Mo(C6H6)*": 1.9, "Mo(cyclo[CCHCHCHCHCH])*": 0.97, "Cl*": 0.87}, "most_limiting_step": "Mo(cyclo[CCHCHCHCHCH])* → Mo* + cyclo[CCHCHCHCHCH]*, in the dose and purge of SiCl4. Its barrier on the bare face is 2.29 eV. Made ten times faster both ways, it raises the growth a few cycles later from 0.015 to 0.11, the most of 17 tried that pile up no residue. Over the last 20 of 200 more cycles the mean growth is 0.11 with that haste, and 0.015 without. It makes a bare adatom, which real growth may not need."}}, "r²SCAN+rVV10": {"outcomes": {"50 to 400 °C": "no growth of Mo5Si3", "425 to 475 °C": "no growth of Mo5Si3, with solid SiC favoured", "500 °C": "self-limited growth, off the film's composition, with solid SiC favoured", "525 °C": "self-limited growth, off the film's composition, with solid C favoured", "550 °C": "self-limited growth, with solid C favoured", "575 °C": "self-limited growth, with solid MoC favoured", "600 °C": "self-limited growth", "625 to 650 °C": "self-limited growth, off the film's composition"}, "°C": [100, 150, 200, 250, 300, 350, 400], "Mo in a cycle": [0, 0, 0, 0, 0, 0, 0], "Si in a cycle": [0, 0, 0, 0, 0, 0.0098, 0.061], "Mo from the precursor alone, with no sink for its carbon": [0, 0, 0, 0, 0, 0, 0], "Mo from the precursor alone, if its residues can form solids, and its carbon graphite, with no barrier": [0, 0, 0, 0, 0, 0, 0], "C left in broken ligands by its first dose": [10, 10, 10, 10, 10, 11, 13], "at_400_°C_where_the_cycles_give_no_growth": {"left_on_each_nm2": {"Cl*": 2.8, "Mo(C6H6)*": 2.2, "Mo(cyclo[CCHCHCHCHCH])*": 0.68}, "most_limiting_step": "Mo(C6H6)* → Mo* + C6H6*, in the dose and purge of H2. Its barrier on the bare face is 2.65 eV. Made ten times faster both ways, it raises the growth a few cycles later from 0.0007 to 0.0059, the most of 11 tried that pile up no residue. Over the last 20 of 200 more cycles the mean growth is 0.006 with that haste, and 0.0007 without. It makes a bare adatom, which real growth may not need."}}, "optB88-vdW": {"outcomes": {"50 to 225 °C": "no growth of Mo5Si3", "250 °C": "no growth of Mo5Si3, with solid SiC favoured", "275 °C": "no growth of Mo5Si3, with solid C favoured", "300 to 325 °C": "no growth of Mo5Si3, with solid SiC favoured", "350 °C": "no growth of Mo5Si3", "375 °C": "no growth of Mo5Si3, with solid C favoured", "400 °C": "self-limited growth, with solid C favoured", "425 to 450 °C": "self-limited growth, off the film's composition, with solid MoC favoured", "475 to 650 °C": "self-limited growth, off the film's composition"}, "°C": [100, 150, 200, 250, 300, 350, 400], "Mo in a cycle": [0, 0, 0, 0, 0, 0.01, 0.3], "Si in a cycle": [0, 0, 0, 0, 0.0054, 0.03, 0.14], "Mo from the precursor alone, with no sink for its carbon": [0, 0, 0, 0, 0, 0, 0.027], "Mo from the precursor alone, if its residues can form solids, and its carbon graphite, with no barrier": [0, 0, 0, 0, 0, 0, 0.027], "C left in broken ligands by its first dose": [10, 10, 10, 10, 11, 12, 13], "at_375_°C_where_the_cycles_give_no_growth": {"left_on_each_nm2": {"Cl*": 2.8, "Mo(C6H6)*": 2.3, "Mo(cyclo[CCHCHCHCHCH])*": 0.36, "Si*": 0.12}, "most_limiting_step": "Mo(cyclo[CCHCHCHCHCH])* → Mo* + cyclo[CCHCHCHCHCH]*, in the dose and purge of SiCl4. Its barrier on the bare face is 2.06 eV. Made ten times faster both ways, it raises the growth a few cycles later from 0.062 to 0.34, the most of 11 tried that pile up no residue. Over the last 20 of 200 more cycles the mean growth is 0.34 with that haste, and 0.062 without. It makes a bare adatom, which real growth may not need."}}, "RPBE": {"outcomes": {"50 to 650 °C": "no growth of Mo5Si3"}, "°C": [100, 150, 200, 250, 300, 350, 400], "Mo in a cycle": [0, 0, 0, 0, 0, 0, 0], "Si in a cycle": [0, 0, 0, 0, 0, 0, 0], "Mo from the precursor alone, with no sink for its carbon": [0, 0, 0, 0, 0, 0, 0], "Mo from the precursor alone, if its residues can form solids, and its carbon graphite, with no barrier": [0, 0, 0, 0, 0, 0, 0], "C left in broken ligands by its first dose": [0, 0, 0, 0, 0, 0, 0], "at_400_°C_where_the_cycles_give_no_growth": {"left_on_each_nm2": {}, "most_limiting_step": "Mo(C6H6)2* → Mo(cyclo[CCHCHCHCHCH])(C6H6)* + H*, in the dose and purge of Mo(C6H6)2. Its barrier on the bare face is 1.42 eV. Made ten times faster both ways, it raises the growth a few cycles later from 5.1e-08 to 2e-07, the most of 17 tried that pile up no residue. Over the last 20 of 200 more cycles the mean growth is 4e-07 with that haste, and 5.1e-08 without."}}, "rev-vdW-DF2, if every adsorbate crowds every other": {"50 to 125 °C": "no growth of Mo5Si3", "150 to 200 °C": "no growth of Mo5Si3, with solid MoC favoured", "225 to 425 °C": "no growth of Mo5Si3, with solid C favoured", "450 °C": "no growth of Mo5Si3, with solid MoC favoured", "475 to 525 °C": "self-limited growth, off the film's composition, with solid MoC favoured", "550 to 650 °C": "self-limited growth, off the film's composition"}, "rev-vdW-DF2, if a metal atom can join or leave the film with one halogen, as at a kink": {"50 to 200 °C": "no growth of Mo5Si3", "225 °C": "no growth of Mo5Si3, with solid MoC favoured", "250 to 375 °C": "no growth of Mo5Si3", "400 to 425 °C": "no growth of Mo5Si3, with solid SiC favoured", "450 °C": "self-limited growth, off the film's composition, with solid C favoured", "475 °C": "self-limited growth, with solid C favoured", "500 °C": "self-limited growth, with solid MoC favoured", "525 °C": "self-limited growth", "550 to 650 °C": "self-limited growth, off the film's composition"}}, "one_simulated_cycle": {"about": "Cycle 100 of rev-vdW-DF2's simulation at 450 °C, on each nm². Only the largest amounts are given.", "doses": [{"dose": "Mo(C6H6)2", "gases_given_off_less_taken_up": {"H2(g)": 0.54, "Mo(C6H6)2(g)": -0.31, "C6H6(g)": 0.007}, "left_after_its_purge": {"Mo(cyclo[CCHCHCHCHCH])*": 1.9, "Cl*": 0.77, "Mo(C6H6)*": 0.74, "cyclo[CCCHCHCHCH]*": 0.41, "Si*": 0.12}, "change_in_solids": {"MoSi2(s)": -0.03, "Mo5Si3(s)": 0.021}}, {"dose": "SiCl4", "gases_given_off_less_taken_up": {"SiCl4(g)": -0.59, "H2(g)": 0.19, "SiCl2(g)": 0.034, "C6H6(g)": 0.0095, "HCl(g)": 0.0076}, "left_after_its_purge": {"Cl*": 3.0, "Mo(cyclo[CCHCHCHCHCH])*": 1.9, "cyclo[CCCHCHCHCH]*": 0.56, "Mo(C6H6)*": 0.52}, "change_in_solids": {"MoSi2(s)": 0.4, "Mo5Si3(s)": -0.046}}, {"dose": "H2", "gases_given_off_less_taken_up": {"HCl(g)": 2.3, "H2(g)": -1.9, "C6H6(g)": 0.59, "C2H4(g)": 0.028}, "left_after_its_purge": {"Mo(cyclo[CCHCHCHCHCH])*": 1.6, "Mo(C6H6)*": 0.83, "Cl*": 0.77, "Si*": 0.12}, "change_in_solids": {"MoSi2(s)": -0.11, "Mo5Si3(s)": 0.034}}]}, "simulated_window_up_to_400_°C": {"rev-vdW-DF2": "none", "r²SCAN+rVV10": "none", "optB88-vdW": "none", "RPBE": "none", "agreement": "No functional has one.", "rev-vdW-DF2, if every adsorbate crowds every other": "none", "rev-vdW-DF2, if a metal atom can join or leave the film with one halogen, as at a kink": "none", "self-limited growth, without the window's other conditions": {"rev-vdW-DF2": "none", "r²SCAN+rVV10": "none", "optB88-vdW": "400 °C", "RPBE": "none"}}}